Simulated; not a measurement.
{"material": "amorphous Hf₀.₇Al₀.₃O₁.₈₅ on 4H-SiC", "family": "amorphous insulators on GaN and silicon carbide", "design": {"channel": "4H-SiC", "host": "Hf", "guest": "Al", "share": 0.3, "nitrogen": 0}, "what": "one periodic stack of amorphous Hf₀.₇Al₀.₃O₁.₈₅ and 4H-SiC(0001), with two interfaces", "formula": "Al10Hf24C120H24O75Si120", "method": "Quenched from the melt with the learned potential PET-MAD, and partly relaxed in r²SCAN with the channel's inner planes held. The barriers use this stack's line-up, HSE06 edges for the channel, and dielectric-dependent PBE0 edges for the vibrating glass. The channel is two mirrored halves, whose backs are capped with hydrogen and face each other across a gap.", "check_against_measurements": {"summary": "Barriers for holes were compared with 18 photoemission values from three groups, mostly of simple oxides on GaN. A change of insulator within one group's values was 0.63 eV off, against 1.03 eV for predicting no change, but among the metal oxides alone it was hardly better than predicting no change. Barriers for electrons failed the same check (1.6 eV off, no better than no change), and oxynitrides, the interface's own dipole and the other properties are unchecked.", "properties": {"barrier for holes": {"bar": "missed, with an error in a change of 0.63 eV, where 0.5 was allowed and predicting no change gives 1.03", "least_change_taken_as_resolved": "0.65 eV"}}, "failed": {"barrier for electrons": "an error in a change of 1.63 eV, against a bar of 0.50 and 1.60 for predicting no change"}}, "known_limit": "Against 12 measured cases on GaN and SiC, ten of this method's conduction edges were within about 0.8 eV, as often high as low. MgO's was about 3 eV too low, and that of an oxide of Al and Ti 1.5 eV too high. So a change in the barrier for electrons between insulators was no better than predicting none.", "caveats": ["By our own rule, a cell is partly crystallised if its cations' strongest Bragg peak is over half a perfect crystal's. Glassy ones have 0.15 to 0.4 of it, and some lie between.", "The hybrid's gaps of these glasses can miss those of real films by about 2 eV either way. Silica's is 9.9 eV against a measured 8.9 (Afanas'ev and Stesmans, 2000), and MgO's barriers on GaN are 2.3 eV for holes and 0.1 for electrons, against a measured 1.2 and 2.8 (Supardan and colleagues, 2019)."], "against_photoemission": "This very pair wasn't compared. In the check's Al₂Hf₂O₇ on 4H-SiC, the insulator's conduction edge over the channel's valence edge is 0.24 eV below one group's measured value, and the barrier for holes is 1.01 eV above one group's measured value. This design may miss by another amount.", "quench_ps": 13.8, "partly_crystallised": false, "strongest_bragg_peak_of_the_cations": 0.301, "barriers_ev": {"electrons": 1.279, "holes": 1.96}, "r2scan_gap_at_one_k_point_ev": 2.956, "largest_force_left_ev_angstrom": 0.12, "structure_from_learned_potential": {"lattice_angstrom": [[9.228, 5.328, 0.0], [-9.228, 5.328, 0.0], [0.0, 0.0, 43.415]], "sites_fractional": [["Si", 0.0012, 0.5015, 0.6307], ["Si", 0.1622, 0.8321, 0.6313], ["Si", 0.9955, 0.997, 0.631], ["Si", 0.1645, 0.3348, 0.63], ["Si", 0.3311, 0.6723, 0.6306], ["Si", 0.3307, 0.1652, 0.6324], ["Si", 0.4953, 0.4985, 0.6312], ["Si", 0.6592, 0.8279, 0.6321], ["Si", 0.5009, 0.0025, 0.6307], ["Si", 0.6686, 0.3348, 0.6326], ["Si", 0.8337, 0.6644, 0.6293], ["Si", 0.8319, 0.1688, 0.6325], ["C", 0.164, 0.6671, 0.6159], ["C", 0.3318, 0.0002, 0.6178], ["C", 0.1649, 0.1665, 0.6173], ["C", 0.3313, 0.5025, 0.6169], ["C", 0.4988, 0.8354, 0.6161], ["C", 0.4991, 0.3324, 0.6182], ["C", 0.6641, 0.6644, 0.6171], ["C", 0.8283, 0.9992, 0.6183], ["C", 0.6668, 0.169, 0.6171], ["C", 0.8328, 0.4973, 0.6164], ["C", 0.9982, 0.8335, 0.6157], ["C", 0.9977, 0.3328, 0.6167], ["Si", 0.1661, 0.6668, 0.5729], ["Si", 0.333, 0.0001, 0.5736], ["Si", 0.1665, 0.1664, 0.5734], ["Si", 0.3331, 0.5007, 0.5732], ["Si", 0.4999, 0.8338, 0.573], ["Si", 0.5, 0.333, 0.5738], ["Si", 0.666, 0.6664, 0.5733], ["Si", 0.832, 0.9998, 0.5739], ["Si", 0.6669, 0.1672, 0.5734], ["Si", 0.8331, 0.4991, 0.573], ["Si", 0.9999, 0.8334, 0.5728], ["Si", 0.9993, 0.333, 0.5731], ["C", 0.1667, 0.5, 0.5589], ["C", 0.3333, 0.8333, 0.5589], ["C", 0.1667, 1.0, 0.5589], ["C", 0.3333, 0.3333, 0.5589], ["C", 0.5, 0.6667, 0.5589], ["C", 0.5, 0.1667, 0.5589], ["C", 0.6667, 0.5, 0.5589], ["C", 0.8333, 0.8333, 0.5589], ["C", 0.6667, 1.0, 0.5589], ["C", 0.8333, 0.3333, 0.5589], ["C", 0.0, 0.6667, 0.5589], ["C", 0.0, 0.1667, 0.5589], ["Si", 0.1667, 0.5, 0.5152], ["Si", 0.3333, 0.8333, 0.5152], ["Si", 0.1667, 1.0, 0.5152], ["Si", 0.3333, 0.3333, 0.5152], ["Si", 0.5, 0.6667, 0.5152], ["Si", 0.5, 0.1667, 0.5152], ["Si", 0.6667, 0.5, 0.5152], ["Si", 0.8333, 0.8333, 0.5152], ["Si", 0.6667, 1.0, 0.5152], ["Si", 0.8333, 0.3333, 0.5152], ["Si", 0.0, 0.6667, 0.5152], ["Si", 0.0, 0.1667, 0.5152], ["C", 0.1667, 0.6667, 0.5007], ["C", 0.3333, 0.0, 0.5007], ["C", 0.1667, 0.1667, 0.5007], ["C", 0.3333, 0.5, 0.5007], ["C", 0.5, 0.8333, 0.5007], ["C", 0.5, 0.3333, 0.5007], ["C", 0.6667, 0.6667, 0.5007], ["C", 0.8333, 0.0, 0.5007], ["C", 0.6667, 0.1667, 0.5007], ["C", 0.8333, 0.5, 0.5007], ["C", 0.0, 0.8333, 0.5007], ["C", 0.0, 0.3333, 0.5007], ["Si", 0.1667, 0.6667, 0.4572], ["Si", 0.3333, 0.0, 0.4572], ["Si", 0.1667, 0.1667, 0.4572], ["Si", 0.3333, 0.5, 0.4572], ["Si", 0.5, 0.8333, 0.4572], ["Si", 0.5, 0.3333, 0.4572], ["Si", 0.6667, 0.6667, 0.4572], ["Si", 0.8333, 0.0, 0.4572], ["Si", 0.6667, 0.1667, 0.4572], ["Si", 0.8333, 0.5, 0.4572], ["Si", 0.0, 0.8333, 0.4572], ["Si", 0.0, 0.3333, 0.4572], ["C", 1.0, 0.5, 0.4429], ["C", 0.1667, 0.8333, 0.4429], ["C", 0.0, 0.0, 0.4429], ["C", 0.1667, 0.3333, 0.4429], ["C", 0.3333, 0.6667, 0.4429], ["C", 0.3333, 0.1667, 0.4429], ["C", 0.5, 0.5, 0.4429], ["C", 0.6667, 0.8333, 0.4429], ["C", 0.5, 1.0, 0.4429], ["C", 0.6667, 0.3333, 0.4429], ["C", 0.8333, 0.6667, 0.4429], ["C", 0.8333, 0.1667, 0.4429], ["Si", 1.0, 0.5, 0.3992], ["Si", 0.1667, 0.8333, 0.3992], ["Si", 0.0, 0.0, 0.3992], ["Si", 0.1667, 0.3333, 0.3992], ["Si", 0.3333, 0.6667, 0.3992], ["Si", 0.3333, 0.1667, 0.3992], ["Si", 0.5, 0.5, 0.3992], ["Si", 0.6667, 0.8333, 0.3992], ["Si", 0.5, 1.0, 0.3992], ["Si", 0.6667, 0.3333, 0.3992], ["Si", 0.8333, 0.6667, 0.3992], ["Si", 0.8333, 0.1667, 0.3992], ["C", 0.1667, 0.6667, 0.3847], ["C", 0.3333, 0.0, 0.3847], ["C", 0.1667, 0.1667, 0.3847], ["C", 0.3333, 0.5, 0.3847], ["C", 0.5, 0.8333, 0.3847], ["C", 0.5, 0.3333, 0.3847], ["C", 0.6667, 0.6667, 0.3847], ["C", 0.8333, 0.0, 0.3847], ["C", 0.6667, 0.1667, 0.3847], ["C", 0.8333, 0.5, 0.3847], ["C", 0.0, 0.8333, 0.3847], ["C", 0.0, 0.3333, 0.3847], ["H", 0.1667, 0.6667, 0.3601], ["H", 0.3333, 0.0, 0.3601], ["H", 0.1667, 0.1667, 0.3601], ["H", 0.3333, 0.5, 0.3601], ["H", 0.5, 0.8333, 0.3601], ["H", 0.5, 0.3333, 0.3601], ["H", 0.6667, 0.6667, 0.3601], ["H", 0.8333, 0.0, 0.3601], ["H", 0.6667, 0.1667, 0.3601], ["H", 0.8333, 0.5, 0.3601], ["H", 0.0, 0.8333, 0.3601], ["H", 0.0, 0.3333, 0.3601], ["Si", 0.9989, 0.5001, 0.0002], ["Si", 0.1666, 0.838, 0.9986], ["Si", 0.9948, 0.9985, 0.9997], ["Si", 0.1632, 0.334, 0.9995], ["Si", 0.3333, 0.6682, 0.0005], ["Si", 0.335, 0.1696, 0.9987], ["Si", 0.4935, 0.4994, 0.0008], ["Si", 0.6647, 0.8331, 0.0011], ["Si", 0.4985, 0.9994, 0.999], ["Si", 0.6653, 0.3421, 0.9991], ["Si", 0.8358, 0.6681, 0.0013], ["Si", 0.8326, 0.1667, 0.9993], ["C", 0.1651, 0.6695, 0.0132], ["C", 0.3332, 0.0022, 0.0136], ["C", 0.1657, 0.1665, 0.0127], ["C", 0.3293, 0.4999, 0.0151], ["C", 0.4994, 0.8354, 0.0149], ["C", 0.4981, 0.3347, 0.0144], ["C", 0.6654, 0.6654, 0.014], ["C", 0.8315, 0.0012, 0.0149], ["C", 0.6656, 0.1707, 0.0121], ["C", 0.8331, 0.5007, 0.0149], ["C", 0.0005, 0.8356, 0.0147], ["C", 0.9974, 0.3333, 0.0144], ["Si", 0.1663, 0.6674, 0.0575], ["Si", 0.3332, 0.0003, 0.0575], ["Si", 0.1667, 0.1666, 0.0573], ["Si", 0.3324, 0.4998, 0.0582], ["Si", 0.4998, 0.8339, 0.0581], ["Si", 0.4996, 0.3332, 0.058], ["Si", 0.6664, 0.6663, 0.058], ["Si", 0.8332, 0.0005, 0.0581], ["Si", 0.6665, 0.1676, 0.0572], ["Si", 0.8332, 0.4997, 0.0583], ["Si", 0.0005, 0.834, 0.0581], ["Si", 0.9995, 0.3332, 0.0579], ["C", 0.1667, 0.5, 0.0724], ["C", 0.3333, 0.8333, 0.0724], ["C", 0.1667, 1.0, 0.0724], ["C", 0.3333, 0.3333, 0.0724], ["C", 0.5, 0.6667, 0.0724], ["C", 0.5, 0.1667, 0.0724], ["C", 0.6667, 0.5, 0.0724], ["C", 0.8333, 0.8333, 0.0724], ["C", 0.6667, 1.0, 0.0724], ["C", 0.8333, 0.3333, 0.0724], ["C", 0.0, 0.6667, 0.0724], ["C", 0.0, 0.1667, 0.0724], ["Si", 0.1667, 0.5, 0.116], ["Si", 0.3333, 0.8333, 0.116], ["Si", 0.1667, 1.0, 0.116], ["Si", 0.3333, 0.3333, 0.116], ["Si", 0.5, 0.6667, 0.116], ["Si", 0.5, 0.1667, 0.116], ["Si", 0.6667, 0.5, 0.116], ["Si", 0.8333, 0.8333, 0.116], ["Si", 0.6667, 1.0, 0.116], ["Si", 0.8333, 0.3333, 0.116], ["Si", 0.0, 0.6667, 0.116], ["Si", 0.0, 0.1667, 0.116], ["C", 0.1667, 0.6667, 0.1305], ["C", 0.3333, 0.0, 0.1305], ["C", 0.1667, 0.1667, 0.1305], ["C", 0.3333, 0.5, 0.1305], ["C", 0.5, 0.8333, 0.1305], ["C", 0.5, 0.3333, 0.1305], ["C", 0.6667, 0.6667, 0.1305], ["C", 0.8333, 0.0, 0.1305], ["C", 0.6667, 0.1667, 0.1305], ["C", 0.8333, 0.5, 0.1305], ["C", 0.0, 0.8333, 0.1305], ["C", 0.0, 0.3333, 0.1305], ["Si", 0.1667, 0.6667, 0.174], ["Si", 0.3333, 0.0, 0.174], ["Si", 0.1667, 0.1667, 0.174], ["Si", 0.3333, 0.5, 0.174], ["Si", 0.5, 0.8333, 0.174], ["Si", 0.5, 0.3333, 0.174], ["Si", 0.6667, 0.6667, 0.174], ["Si", 0.8333, 0.0, 0.174], ["Si", 0.6667, 0.1667, 0.174], ["Si", 0.8333, 0.5, 0.174], ["Si", 0.0, 0.8333, 0.174], ["Si", 0.0, 0.3333, 0.174], ["C", 1.0, 0.5, 0.1884], ["C", 0.1667, 0.8333, 0.1884], ["C", 0.0, 0.0, 0.1884], ["C", 0.1667, 0.3333, 0.1884], ["C", 0.3333, 0.6667, 0.1884], ["C", 0.3333, 0.1667, 0.1884], ["C", 0.5, 0.5, 0.1884], ["C", 0.6667, 0.8333, 0.1884], ["C", 0.5, 1.0, 0.1884], ["C", 0.6667, 0.3333, 0.1884], ["C", 0.8333, 0.6667, 0.1884], ["C", 0.8333, 0.1667, 0.1884], ["Si", 1.0, 0.5, 0.232], ["Si", 0.1667, 0.8333, 0.232], ["Si", 0.0, 0.0, 0.232], ["Si", 0.1667, 0.3333, 0.232], ["Si", 0.3333, 0.6667, 0.232], ["Si", 0.3333, 0.1667, 0.232], ["Si", 0.5, 0.5, 0.232], ["Si", 0.6667, 0.8333, 0.232], ["Si", 0.5, 1.0, 0.232], ["Si", 0.6667, 0.3333, 0.232], ["Si", 0.8333, 0.6667, 0.232], ["Si", 0.8333, 0.1667, 0.232], ["C", 0.1667, 0.6667, 0.2465], ["C", 0.3333, 0.0, 0.2465], ["C", 0.1667, 0.1667, 0.2465], ["C", 0.3333, 0.5, 0.2465], ["C", 0.5, 0.8333, 0.2465], ["C", 0.5, 0.3333, 0.2465], ["C", 0.6667, 0.6667, 0.2465], ["C", 0.8333, 0.0, 0.2465], ["C", 0.6667, 0.1667, 0.2465], ["C", 0.8333, 0.5, 0.2465], ["C", 0.0, 0.8333, 0.2465], ["C", 0.0, 0.3333, 0.2465], ["H", 0.1667, 0.6667, 0.2712], ["H", 0.3333, 0.0, 0.2712], ["H", 0.1667, 0.1667, 0.2712], ["H", 0.3333, 0.5, 0.2712], ["H", 0.5, 0.8333, 0.2712], ["H", 0.5, 0.3333, 0.2712], ["H", 0.6667, 0.6667, 0.2712], ["H", 0.8333, 0.0, 0.2712], ["H", 0.6667, 0.1667, 0.2712], ["H", 0.8333, 0.5, 0.2712], ["H", 0.0, 0.8333, 0.2712], ["H", 0.0, 0.3333, 0.2712], ["O", 0.9833, 0.4894, 0.9619], ["O", 0.6311, 0.0746, 0.7815], ["O", 0.4741, 0.4846, 0.9631], ["O", 0.9467, 0.1639, 0.904], ["O", 0.0137, 0.2595, 0.8297], ["O", 0.8872, 0.4065, 0.8557], ["O", 0.3415, 0.6672, 0.9636], ["Hf", 0.4391, 0.0477, 0.8088], ["Al", 0.9974, 0.4205, 0.823], ["O", 0.6837, 0.3349, 0.671], ["Hf", 0.6825, 0.2513, 0.8837], ["Hf", 0.7951, 0.1233, 0.8153], ["Hf", 0.8587, 0.5795, 0.8614], ["O", 0.1696, 0.8588, 0.9602], ["O", 0.1764, 0.5778, 0.8185], ["O", 0.9622, 0.8583, 0.7828], ["O", 0.5197, 0.2691, 0.7855], ["O", 0.7271, 0.6483, 0.7136], ["O", 0.4754, 0.4874, 0.6692], ["O", 0.7673, 0.9838, 0.8519], ["O", 0.0747, 0.74, 0.8622], ["Hf", 0.6611, 0.9044, 0.7548], ["O", 0.8588, 0.3243, 0.7943], ["Hf", 0.3345, 0.0169, 0.7269], ["O", 0.9412, 0.6073, 0.8127], ["O", 0.4189, 0.4458, 0.8147], ["O", 0.5524, 0.1848, 0.7238], ["Hf", 0.0232, 0.3464, 0.9294], ["Hf", 0.4261, 0.6626, 0.806], ["O", 0.7571, 0.4995, 0.7564], ["Hf", 0.9334, 0.8312, 0.7001], ["O", 0.1662, 0.9729, 0.9094], ["O", 0.3221, 0.8191, 0.7156], ["O", 0.8363, 0.1586, 0.961], ["O", 0.1095, 0.946, 0.7257], ["O", 0.0167, 0.507, 0.6691], ["O", 0.2043, 0.4972, 0.9108], ["Hf", 0.7482, 0.9818, 0.9314], ["O", 0.841, 0.6549, 0.6663], ["Al", 0.1612, 0.6843, 0.6926], ["Al", 0.8429, 0.5046, 0.9406], ["O", 0.3266, 0.1683, 0.6707], ["O", 0.1611, 0.3376, 0.6683], ["O", 0.376, 0.94, 0.8858], ["O", 0.8492, 0.9187, 0.7301], ["O", 0.5354, 0.7855, 0.9088], ["O", 0.6566, 0.0587, 0.9017], ["O", 0.3224, 0.5191, 0.7684], ["Hf", 0.8001, 0.5083, 0.7061], ["O", 0.6472, 0.4112, 0.8686], ["O", 0.3306, 0.6985, 0.6679], ["Hf", 0.2114, 0.96, 0.8638], ["O", 0.6669, 0.3819, 0.9607], ["O", 0.0671, 0.0419, 0.8559], ["O", 0.1686, 0.5416, 0.7184], ["Hf", 0.7995, 0.6686, 0.7908], ["O", 0.3426, 0.1422, 0.8382], ["Al", 0.5571, 0.6095, 0.7009], ["Hf", 0.2012, 0.2354, 0.8341], ["O", 0.3604, 0.1832, 0.9601], ["O", 0.6353, 0.7228, 0.784], ["O", 0.6266, 0.13, 0.8428], ["O", 0.8268, 0.3236, 0.7209], ["Hf", 0.9815, 0.8373, 0.9324], ["O", 0.4967, 0.7163, 0.7189], ["O", 0.4481, 0.4489, 0.7251], ["Hf", 0.402, 0.5925, 0.9285], ["O", 0.8569, 0.665, 0.9635], ["O", 0.3012, 0.3626, 0.8674], ["O", 0.8847, 0.6349, 0.9088], ["O", 0.6363, 0.9962, 0.7163], ["O", 0.9942, 0.6641, 0.7133], ["Hf", 0.0157, 0.3455, 0.7014], ["O", 0.5191, 0.0107, 0.6689], ["O", 0.973, 0.9783, 0.9621], ["O", 0.5037, 0.4829, 0.9089], ["Al", 0.4996, 0.354, 0.9385], ["O", 0.3414, 0.9888, 0.7687], ["Hf", 0.5452, 0.8916, 0.8684], ["O", 0.8389, 0.3653, 0.9154], ["Al", 0.6681, 0.1625, 0.695], ["O", 0.1877, 0.2073, 0.7869], ["O", 0.2341, 0.891, 0.8203], ["O", 0.4403, 0.7906, 0.7692], ["Al", 0.9192, 0.0297, 0.8764], ["O", 0.8515, 0.0417, 0.7797], ["Hf", 0.385, 0.3606, 0.7701], ["Hf", 0.6912, 0.2856, 0.7634], ["O", 0.734, 0.637, 0.8361], ["O", 0.4586, 0.8642, 0.8254], ["Al", 0.4956, 0.8468, 0.6912], ["O", 0.1523, 0.8213, 0.6685], ["O", 0.8344, 0.1894, 0.6708], ["O", 0.6632, 0.8325, 0.9638], ["O", 0.4994, 0.679, 0.8523], ["Al", 0.1239, 0.709, 0.8241], ["Hf", 0.365, 0.0165, 0.9304], ["Hf", 0.511, 0.4964, 0.8608], ["O", 0.1497, 0.334, 0.9623], ["Al", 0.3321, 0.6545, 0.741], ["O", 0.5069, 0.2166, 0.9127], ["Hf", 0.2908, 0.294, 0.6992], ["Hf", 0.0331, 0.0399, 0.7576], ["O", 0.9868, 0.9822, 0.6681], ["O", 0.8531, 0.8922, 0.9058], ["O", 0.2993, 0.1907, 0.7373], ["O", 0.0883, 0.2305, 0.7228], ["O", 0.6264, 0.8023, 0.6693], ["O", 0.4911, 0.994, 0.9611]]}, "structure_after_r2scan": {"lattice_angstrom": [[9.228, 5.328, 0.0], [-9.228, 5.328, 0.0], [0.0, 0.0, 43.415]], "sites_fractional": [["Si", 0.0029, 0.5001, 0.6309], ["Si", 0.1644, 0.831, 0.6316], ["Si", 0.9974, 0.9957, 0.6312], ["Si", 0.1667, 0.3333, 0.6301], ["Si", 0.3332, 0.6711, 0.6307], ["Si", 0.3328, 0.1641, 0.6324], ["Si", 0.4977, 0.4977, 0.6314], ["Si", 0.6615, 0.8269, 0.6321], ["Si", 0.503, 0.0009, 0.6308], ["Si", 0.6704, 0.3332, 0.6326], ["Si", 0.8359, 0.6633, 0.6294], ["Si", 0.834, 0.1672, 0.6323], ["C", 0.1658, 0.6662, 0.6161], ["C", 0.3337, 0.9989, 0.6179], ["C", 0.1665, 0.1652, 0.6174], ["C", 0.3334, 0.5016, 0.6171], ["C", 0.5007, 0.8341, 0.6161], ["C", 0.501, 0.3317, 0.6182], ["C", 0.6664, 0.6635, 0.6172], ["C", 0.8304, 0.998, 0.6183], ["C", 0.6683, 0.1674, 0.6171], ["C", 0.8346, 0.4964, 0.6165], ["C", 0.0003, 0.8325, 0.6159], ["C", 0.9999, 0.332, 0.6169], ["Si", 0.1662, 0.6666, 0.5731], ["Si", 0.3332, 0.9998, 0.5737], ["Si", 0.1666, 0.1661, 0.5735], ["Si", 0.3334, 0.5005, 0.5733], ["Si", 0.5002, 0.8337, 0.5731], ["Si", 0.5004, 0.3329, 0.5739], ["Si", 0.6664, 0.6661, 0.5734], ["Si", 0.8322, 0.9995, 0.5739], ["Si", 0.6671, 0.1669, 0.5735], ["Si", 0.8335, 0.4989, 0.5732], ["Si", 0.0003, 0.8332, 0.573], ["Si", 0.9996, 0.3329, 0.5733], ["C", 0.1667, 0.5, 0.5589], ["C", 0.3333, 0.8333, 0.5589], ["C", 0.1667, 1.0, 0.5589], ["C", 0.3333, 0.3333, 0.5589], ["C", 0.5, 0.6667, 0.5589], ["C", 0.5, 0.1667, 0.5589], ["C", 0.6667, 0.5, 0.5589], ["C", 0.8333, 0.8333, 0.5589], ["C", 0.6667, 1.0, 0.5589], ["C", 0.8333, 0.3333, 0.5589], ["C", 0.0, 0.6667, 0.5589], ["C", 0.0, 0.1667, 0.5589], ["Si", 0.1667, 0.5, 0.5152], ["Si", 0.3333, 0.8333, 0.5152], ["Si", 0.1667, 1.0, 0.5152], ["Si", 0.3333, 0.3333, 0.5152], ["Si", 0.5, 0.6667, 0.5152], ["Si", 0.5, 0.1667, 0.5152], ["Si", 0.6667, 0.5, 0.5152], ["Si", 0.8333, 0.8333, 0.5152], ["Si", 0.6667, 1.0, 0.5152], ["Si", 0.8333, 0.3333, 0.5152], ["Si", 0.0, 0.6667, 0.5152], ["Si", 0.0, 0.1667, 0.5152], ["C", 0.1667, 0.6667, 0.5007], ["C", 0.3333, 0.0, 0.5007], ["C", 0.1667, 0.1667, 0.5007], ["C", 0.3333, 0.5, 0.5007], ["C", 0.5, 0.8333, 0.5007], ["C", 0.5, 0.3333, 0.5007], ["C", 0.6667, 0.6667, 0.5007], ["C", 0.8333, 0.0, 0.5007], ["C", 0.6667, 0.1667, 0.5007], ["C", 0.8333, 0.5, 0.5007], ["C", 0.0, 0.8333, 0.5007], ["C", 0.0, 0.3333, 0.5007], ["Si", 0.1667, 0.6667, 0.4572], ["Si", 0.3333, 0.0, 0.4572], ["Si", 0.1667, 0.1667, 0.4572], ["Si", 0.3333, 0.5, 0.4572], ["Si", 0.5, 0.8333, 0.4572], ["Si", 0.5, 0.3333, 0.4572], ["Si", 0.6667, 0.6667, 0.4572], ["Si", 0.8333, 0.0, 0.4572], ["Si", 0.6667, 0.1667, 0.4572], ["Si", 0.8333, 0.5, 0.4572], ["Si", 0.0, 0.8333, 0.4572], ["Si", 0.0, 0.3333, 0.4572], ["C", 1.0, 0.5, 0.4429], ["C", 0.1667, 0.8333, 0.4429], ["C", 0.0, 0.0, 0.4429], ["C", 0.1667, 0.3333, 0.4429], ["C", 0.3333, 0.6667, 0.4429], ["C", 0.3333, 0.1667, 0.4429], ["C", 0.5, 0.5, 0.4429], ["C", 0.6667, 0.8333, 0.4429], ["C", 0.5, 1.0, 0.4429], ["C", 0.6667, 0.3333, 0.4429], ["C", 0.8333, 0.6667, 0.4429], ["C", 0.8333, 0.1667, 0.4429], ["Si", 1.0, 0.5, 0.3992], ["Si", 0.1667, 0.8333, 0.3992], ["Si", 0.0, 0.0, 0.3992], ["Si", 0.1667, 0.3333, 0.3992], ["Si", 0.3333, 0.6667, 0.3992], ["Si", 0.3333, 0.1667, 0.3992], ["Si", 0.5, 0.5, 0.3992], ["Si", 0.6667, 0.8333, 0.3992], ["Si", 0.5, 1.0, 0.3992], ["Si", 0.6667, 0.3333, 0.3992], ["Si", 0.8333, 0.6667, 0.3992], ["Si", 0.8333, 0.1667, 0.3992], ["C", 0.1667, 0.6667, 0.3847], ["C", 0.3333, 0.0, 0.3847], ["C", 0.1667, 0.1667, 0.3847], ["C", 0.3333, 0.5, 0.3847], ["C", 0.5, 0.8333, 0.3847], ["C", 0.5, 0.3333, 0.3847], ["C", 0.6667, 0.6667, 0.3847], ["C", 0.8333, 0.0, 0.3847], ["C", 0.6667, 0.1667, 0.3847], ["C", 0.8333, 0.5, 0.3847], ["C", 0.0, 0.8333, 0.3847], ["C", 0.0, 0.3333, 0.3847], ["H", 0.1667, 0.6667, 0.3601], ["H", 0.3333, 0.0, 0.3601], ["H", 0.1667, 0.1667, 0.3601], ["H", 0.3333, 0.5, 0.3601], ["H", 0.5, 0.8333, 0.3601], ["H", 0.5, 0.3333, 0.3601], ["H", 0.6667, 0.6667, 0.3601], ["H", 0.8333, 0.0, 0.3601], ["H", 0.6667, 0.1667, 0.3601], ["H", 0.8333, 0.5, 0.3601], ["H", 0.0, 0.8333, 0.3601], ["H", 0.0, 0.3333, 0.3601], ["Si", 0.0, 0.4995, 0.0002], ["Si", 0.1679, 0.8376, 0.9989], ["Si", 0.9951, 0.9973, 0.9996], ["Si", 0.1644, 0.3336, 0.9995], ["Si", 0.3349, 0.6674, 0.0004], ["Si", 0.3363, 0.1691, 0.9988], ["Si", 0.4947, 0.4989, 0.0009], ["Si", 0.6656, 0.8329, 0.0011], ["Si", 0.4992, 0.9985, 0.9993], ["Si", 0.6667, 0.3414, 0.9992], ["Si", 0.8367, 0.6674, 0.0011], ["Si", 0.8337, 0.1662, 0.9994], ["C", 0.1666, 0.6689, 0.0132], ["C", 0.3342, 0.002, 0.0138], ["C", 0.1664, 0.1657, 0.0125], ["C", 0.3305, 0.4994, 0.0152], ["C", 0.5001, 0.8346, 0.015], ["C", 0.4994, 0.3344, 0.0145], ["C", 0.6665, 0.6651, 0.0139], ["C", 0.8323, 0.0008, 0.015], ["C", 0.6666, 0.1703, 0.0121], ["C", 0.8343, 0.5003, 0.0149], ["C", 0.0012, 0.835, 0.0147], ["C", 0.9985, 0.3329, 0.0145], ["Si", 0.1665, 0.6672, 0.0574], ["Si", 0.3332, 0.0003, 0.0575], ["Si", 0.1667, 0.1663, 0.0572], ["Si", 0.3325, 0.4996, 0.0581], ["Si", 0.4999, 0.8337, 0.0581], ["Si", 0.4998, 0.3331, 0.058], ["Si", 0.6666, 0.6662, 0.0579], ["Si", 0.8333, 0.0004, 0.0581], ["Si", 0.6667, 0.1675, 0.0571], ["Si", 0.8333, 0.4996, 0.0582], ["Si", 0.0005, 0.8338, 0.058], ["Si", 0.9996, 0.3331, 0.0579], ["C", 0.1667, 0.5, 0.0724], ["C", 0.3333, 0.8333, 0.0724], ["C", 0.1667, 1.0, 0.0724], ["C", 0.3333, 0.3333, 0.0724], ["C", 0.5, 0.6667, 0.0724], ["C", 0.5, 0.1667, 0.0724], ["C", 0.6667, 0.5, 0.0724], ["C", 0.8333, 0.8333, 0.0724], ["C", 0.6667, 1.0, 0.0724], ["C", 0.8333, 0.3333, 0.0724], ["C", 0.0, 0.6667, 0.0724], ["C", 0.0, 0.1667, 0.0724], ["Si", 0.1667, 0.5, 0.116], ["Si", 0.3333, 0.8333, 0.116], ["Si", 0.1667, 1.0, 0.116], ["Si", 0.3333, 0.3333, 0.116], ["Si", 0.5, 0.6667, 0.116], ["Si", 0.5, 0.1667, 0.116], ["Si", 0.6667, 0.5, 0.116], ["Si", 0.8333, 0.8333, 0.116], ["Si", 0.6667, 1.0, 0.116], ["Si", 0.8333, 0.3333, 0.116], ["Si", 0.0, 0.6667, 0.116], ["Si", 0.0, 0.1667, 0.116], ["C", 0.1667, 0.6667, 0.1305], ["C", 0.3333, 0.0, 0.1305], ["C", 0.1667, 0.1667, 0.1305], ["C", 0.3333, 0.5, 0.1305], ["C", 0.5, 0.8333, 0.1305], ["C", 0.5, 0.3333, 0.1305], ["C", 0.6667, 0.6667, 0.1305], ["C", 0.8333, 0.0, 0.1305], ["C", 0.6667, 0.1667, 0.1305], ["C", 0.8333, 0.5, 0.1305], ["C", 0.0, 0.8333, 0.1305], ["C", 0.0, 0.3333, 0.1305], ["Si", 0.1667, 0.6667, 0.174], ["Si", 0.3333, 0.0, 0.174], ["Si", 0.1667, 0.1667, 0.174], ["Si", 0.3333, 0.5, 0.174], ["Si", 0.5, 0.8333, 0.174], ["Si", 0.5, 0.3333, 0.174], ["Si", 0.6667, 0.6667, 0.174], ["Si", 0.8333, 0.0, 0.174], ["Si", 0.6667, 0.1667, 0.174], ["Si", 0.8333, 0.5, 0.174], ["Si", 0.0, 0.8333, 0.174], ["Si", 0.0, 0.3333, 0.174], ["C", 1.0, 0.5, 0.1884], ["C", 0.1667, 0.8333, 0.1884], ["C", 0.0, 0.0, 0.1884], ["C", 0.1667, 0.3333, 0.1884], ["C", 0.3333, 0.6667, 0.1884], ["C", 0.3333, 0.1667, 0.1884], ["C", 0.5, 0.5, 0.1884], ["C", 0.6667, 0.8333, 0.1884], ["C", 0.5, 1.0, 0.1884], ["C", 0.6667, 0.3333, 0.1884], ["C", 0.8333, 0.6667, 0.1884], ["C", 0.8333, 0.1667, 0.1884], ["Si", 1.0, 0.5, 0.232], ["Si", 0.1667, 0.8333, 0.232], ["Si", 0.0, 0.0, 0.232], ["Si", 0.1667, 0.3333, 0.232], ["Si", 0.3333, 0.6667, 0.232], ["Si", 0.3333, 0.1667, 0.232], ["Si", 0.5, 0.5, 0.232], ["Si", 0.6667, 0.8333, 0.232], ["Si", 0.5, 1.0, 0.232], ["Si", 0.6667, 0.3333, 0.232], ["Si", 0.8333, 0.6667, 0.232], ["Si", 0.8333, 0.1667, 0.232], ["C", 0.1667, 0.6667, 0.2465], ["C", 0.3333, 0.0, 0.2465], ["C", 0.1667, 0.1667, 0.2465], ["C", 0.3333, 0.5, 0.2465], ["C", 0.5, 0.8333, 0.2465], ["C", 0.5, 0.3333, 0.2465], ["C", 0.6667, 0.6667, 0.2465], ["C", 0.8333, 0.0, 0.2465], ["C", 0.6667, 0.1667, 0.2465], ["C", 0.8333, 0.5, 0.2465], ["C", 0.0, 0.8333, 0.2465], ["C", 0.0, 0.3333, 0.2465], ["H", 0.1667, 0.6667, 0.2712], ["H", 0.3333, 0.0, 0.2712], ["H", 0.1667, 0.1667, 0.2712], ["H", 0.3333, 0.5, 0.2712], ["H", 0.5, 0.8333, 0.2712], ["H", 0.5, 0.3333, 0.2712], ["H", 0.6667, 0.6667, 0.2712], ["H", 0.8333, 0.0, 0.2712], ["H", 0.6667, 0.1667, 0.2712], ["H", 0.8333, 0.5, 0.2712], ["H", 0.0, 0.8333, 0.2712], ["H", 0.0, 0.3333, 0.2712], ["O", 0.985, 0.4879, 0.962], ["O", 0.6388, 0.0703, 0.7816], ["O", 0.4759, 0.4823, 0.9632], ["O", 0.955, 0.1636, 0.9045], ["O", 0.0225, 0.2627, 0.8287], ["O", 0.8898, 0.3984, 0.8552], ["O", 0.3447, 0.665, 0.9635], ["Hf", 0.4474, 0.0465, 0.8085], ["Al", 0.0011, 0.4255, 0.821], ["O", 0.6874, 0.3317, 0.6709], ["Hf", 0.6861, 0.2472, 0.8837], ["Hf", 0.805, 0.1234, 0.8152], ["Hf", 0.8681, 0.5743, 0.8611], ["O", 0.1714, 0.8584, 0.9606], ["O", 0.1906, 0.5778, 0.8189], ["O", 0.9702, 0.8504, 0.7827], ["O", 0.528, 0.2661, 0.7856], ["O", 0.7355, 0.6457, 0.714], ["O", 0.4805, 0.4864, 0.6695], ["O", 0.7768, 0.9849, 0.8522], ["O", 0.0819, 0.7398, 0.8616], ["Hf", 0.6673, 0.8991, 0.7548], ["O", 0.8642, 0.3196, 0.7931], ["Hf", 0.3409, 0.0138, 0.7263], ["O", 0.9556, 0.5943, 0.8126], ["O", 0.4229, 0.4386, 0.815], ["O", 0.5583, 0.1803, 0.7233], ["Hf", 0.0282, 0.3473, 0.9292], ["Hf", 0.4286, 0.6564, 0.8063], ["O", 0.7639, 0.4937, 0.7563], ["Hf", 0.9417, 0.8292, 0.6998], ["O", 0.1715, 0.9705, 0.9092], ["O", 0.3281, 0.815, 0.7159], ["O", 0.8397, 0.1585, 0.9612], ["O", 0.1161, 0.9434, 0.726], ["O", 0.0187, 0.5047, 0.6694], ["O", 0.2088, 0.4982, 0.9108], ["Hf", 0.7569, 0.9818, 0.9317], ["O", 0.8462, 0.6534, 0.6665], ["Al", 0.1674, 0.6808, 0.6925], ["Al", 0.8462, 0.5037, 0.9404], ["O", 0.3302, 0.1662, 0.6706], ["O", 0.165, 0.3348, 0.6684], ["O", 0.3835, 0.9401, 0.8859], ["O", 0.8561, 0.9158, 0.7301], ["O", 0.5401, 0.783, 0.9087], ["O", 0.6641, 0.0574, 0.902], ["O", 0.328, 0.5137, 0.7687], ["Hf", 0.8095, 0.5058, 0.7054], ["O", 0.656, 0.4123, 0.8702], ["O", 0.3334, 0.6966, 0.668], ["Hf", 0.2189, 0.9599, 0.8635], ["O", 0.6699, 0.3813, 0.9608], ["O", 0.0752, 0.0428, 0.8562], ["O", 0.1749, 0.5371, 0.7182], ["Hf", 0.8057, 0.6612, 0.7896], ["O", 0.3509, 0.1419, 0.8385], ["Al", 0.5652, 0.6067, 0.7014], ["Hf", 0.2067, 0.2359, 0.8339], ["O", 0.3633, 0.1819, 0.9603], ["O", 0.6446, 0.7157, 0.7831], ["O", 0.633, 0.1265, 0.8428], ["O", 0.8321, 0.3191, 0.7206], ["Hf", 0.987, 0.8357, 0.9323], ["O", 0.5028, 0.7124, 0.719], ["O", 0.4563, 0.4474, 0.7255], ["Hf", 0.4064, 0.5912, 0.9285], ["O", 0.8595, 0.6636, 0.9634], ["O", 0.306, 0.3604, 0.8677], ["O", 0.894, 0.6345, 0.9088], ["O", 0.6427, 0.9925, 0.7165], ["O", 0.0022, 0.6613, 0.7138], ["Hf", 0.0213, 0.3404, 0.7013], ["O", 0.5234, 0.0073, 0.6691], ["O", 0.9715, 0.9747, 0.962], ["O", 0.506, 0.4788, 0.9091], ["Al", 0.5021, 0.3515, 0.9386], ["O", 0.3508, 0.9876, 0.7681], ["Hf", 0.5539, 0.8892, 0.8683], ["O", 0.8422, 0.3643, 0.9152], ["Al", 0.6737, 0.1584, 0.6946], ["O", 0.1949, 0.1995, 0.7867], ["O", 0.2446, 0.8907, 0.8203], ["O", 0.4466, 0.7848, 0.7695], ["Al", 0.9274, 0.0297, 0.8768], ["O", 0.8575, 0.0335, 0.7806], ["Hf", 0.391, 0.3546, 0.7699], ["Hf", 0.6966, 0.2788, 0.7624], ["O", 0.7453, 0.6289, 0.8346], ["O", 0.4666, 0.8596, 0.8256], ["Al", 0.5009, 0.8432, 0.6913], ["O", 0.1553, 0.8194, 0.6691], ["O", 0.8377, 0.1861, 0.6707], ["O", 0.6653, 0.833, 0.9638], ["O", 0.511, 0.6754, 0.8522], ["Al", 0.1369, 0.7087, 0.824], ["Hf", 0.3683, 0.0146, 0.9303], ["Hf", 0.5157, 0.4903, 0.8606], ["O", 0.1524, 0.3344, 0.9623], ["Al", 0.3382, 0.6491, 0.7412], ["O", 0.511, 0.2145, 0.913], ["Hf", 0.2987, 0.2941, 0.699], ["Hf", 0.0374, 0.0331, 0.7579], ["O", 0.9902, 0.9808, 0.6683], ["O", 0.8598, 0.8909, 0.9057], ["O", 0.3102, 0.1894, 0.7364], ["O", 0.0961, 0.2292, 0.7233], ["O", 0.6297, 0.8002, 0.6693], ["O", 0.4915, 0.9923, 0.9615]]}, "definitions": "The barrier for holes is the channel's valence edge less the insulator's, and that for electrons is the insulator's conduction edge less the channel's. By our own rule, the glass's valence edge passes over one filled level for every 20 anions, which in oxides usually puts it 0.2 to 0.7 eV under the highest, and with nitrogen can put it further. Its conduction edge passes over up to as many empty levels that are spread over fewer than ten atoms.", "run_times": ["r²SCAN and HSE06 on the channel's crystal (8 atoms): 8 s on 16 vCPUs (Intel Xeon).", "melt, quench and vibrations of the glass with PET-MAD, 6 runs (114 atoms): 2,317 to 2,909 s each on 4 vCPUs (AMD EPYC).", "r²SCAN relaxation of the glass in the DFT code, 6 runs (114 atoms): 196 to 564 s each on 16 vCPUs (AMD EPYC, Intel Xeon).", "levels of the glass in the DFT code, once with HSE06 and twice with dielectric-dependent PBE0, 6 runs (114 atoms): 466 to 752 s each on 16 vCPUs (AMD EPYC).", "melt and quench of the insulator on the channel with PET-MAD, 10 runs (277 atoms): 1,115 to 5,587 s each on 16 vCPUs (AMD EPYC, Intel Xeon).", "r²SCAN relaxation of the stack in the DFT code, 10 runs (373 atoms): 176 to 544 s each on 16 vCPUs (AMD EPYC, Intel Xeon)."]}